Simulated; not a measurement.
{"formula": "AgCuF3", "space_group": "C2/c", "property": "orbital make-up of the electronic states", "method": {"name": "r²SCAN+U (U = 3 eV on Cu), with Löwdin's projections of the states", "program": "our DFT code", "known_error": "In our tests on eleven compounds of Cr to Ni, VASP's U, which acts on other orbitals than our DFT code's, gave the d states 1 to 9 points more of the valence edge, in one made the lowest empty state another band's, and moved the d states' centre up by up to 0.4 eV and the anion's p down by up to 0.6 in the five where those were compared, while another choice of orbitals often changes a share by 10 to 60% of itself."}, "notes": ["Our DFT code projects the states on free atoms' orbitals, made orthogonal by Löwdin's method, and our own script averages over energy, so counts and shares are approximate.", "A shell's centre is the mean energy of the middle 80% of its filled states, over all its element's atoms, and its marks are the means around their 10% and 90% points. Its count includes its share of the bonds, so a formally empty shell has one too.", "What a shell has below the lowest energy that is counted, as in the 2s bands of N, O and F, is left out, so its count can be short.", "Energies are from the valence-band top, and states are counted down to −12 eV. A shell may have gaps between its marks, so its centre is a mean and needn't be a level. Weight in a distant band can pull a mark far out, and the centre too.", "The U lowers the filled states of the shell that it acts on and raises the empty ones, so these figures depend on its size.", "The shares of the highest filled and the lowest empty state are means over any states that are degenerate with them. Those within 0.3 eV can differ, since a flatter band nearby can outweigh that state.", "The rest of the states lies in shells that aren't named, such as most elements' outer s, or in no orbital, as between the atoms. Most metals' empty p shells aren't projected on, so their neighbours' counts and shares take in part of that weight.", "The remaining notes are on the crystal's structure and ground state.", "In our tests on five chlorides and bromides, the gap in r²SCAN with a U was up to 1.5 eV too narrow. We have tested no fluoride, whose gap may be several eV too narrow.", "r²SCAN+U can choose the wrong magnetic order, or give one to a crystal that really has none.", "Where Cu is beyond divalent, the gap and the moments can be false: r²SCAN with a U gave both to LaCuO₃, whose films are paramagnetic metals (Wang et al., arXiv:2504.07369, 2025).", "With a U, an order of the d orbitals can distort a crystal far more than it really does."], "caution": "The crystal's structure or ground state is in some doubt; see the notes after the results.", "values": {"filled_shells": {"Ag 4d": {"electrons_per_atom": 10.0, "centre_eV": -0.48, "lower_mark_eV": -2.0, "upper_mark_eV": -0.2}, "Cu 3d": {"electrons_per_atom": 9.1, "centre_eV": -3.41, "lower_mark_eV": -5.9, "upper_mark_eV": -1.5}, "F 2p": {"electrons_per_atom": 5.7, "centre_eV": -3.74, "lower_mark_eV": -5.7, "upper_mark_eV": -1.5}}, "shares_within_0.3_eV_of_the_valence_band_top_percent": {"Ag 4d": 83, "F 2p": 16, "Cu 3d": 1, "the rest": 1}, "shares_within_0.3_eV_of_the_conduction_band_bottom_percent": {"Cu 3d": 76, "F 2p": 18, "the rest": 6}, "shares_of_the_highest_filled_state_percent": {"Ag 4d": 77, "F 2p": 21, "Cu 3d": 1}, "shares_of_the_lowest_empty_state_percent": {"Cu 3d": 79, "F 2p": 16, "Ag 4d": 1, "the rest": 4}}, "structure": {"cell": {"a": 9.428, "b": 5.765, "c": 5.698, "beta": 126.81}, "sites": [["Ag", "4e", 0, 0.2437, 0.25], ["Cu", "4c", 0.25, 0.25, 0], ["F", "4e", 0, 0.6537, 0.25], ["F", "8f", 0.1992, 0.023, 0.1787]], "relaxed_in": "r²SCAN+U (U = 3 eV on Cu)", "starting_structure": "a calculated one from the Materials Project"}, "ground_state": {"method": "r²SCAN+U", "program": "our DFT code", "energy_above_hull_meV_per_atom": 1, "magnetic_order": "antiferromagnetic"}, "notes_on_the_results": {"notes": ["The remaining notes are on the crystal's structure and ground state.", "The crystal's relaxation began in space group R-3c with 10 atoms in the primitive cell, and didn't keep that symmetry.", "The electrons with a U may settle in several states, and this is the lowest that a search found in this cell."]}, "run_times": {"this_property": ["Our DFT code, r²SCAN+U single point with density of states (20 atoms, 100 k-points, 800-point k-mesh for the density of states, spin-polarised): 1.7 min on 16 vCPUs (AMD EPYC)."]}}